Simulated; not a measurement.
{"material": "amorphous SiO₂/largely crystalline HfO₂ with an oxide layer of 50% Sm and 50% Ti", "family": "dipole layers between amorphous silica and largely crystalline hafnia", "design": {"dopant": "Ti", "codopant": "Sm", "share": 50}, "added_cations_1e14_per_cm2": {"Sm": 3.63, "Ti": 3.63}, "method": "Learned potentials made this structure. NEP89 quenched the two films, and PET-MAD relaxed them, and then, with every mass set to 25 u, melted the middle of the stack at 5000 K, held it at 3200 K for 4.5 ps, cooled it to 1400 K in 9 ps and then to 100 K, and relaxed it. r²SCAN in our DFT code at 500 eV (PAW, Γ point, dipole correction) then relaxed it for up to 12 steps, towards 0.12 eV/Å. Atoms tagged 0 stayed where the potentials put them, and those tagged 2 moved as one body. The undoped stacks' and crystalline oxides' values were calculated beforehand in our DFT code, with the same PAW files. A threshold shift is the vacuum step of a blank, which is the same stack with a layer of HfO₂, less this stack's. The learned potential is poor for open 4f shells, so it melted Y in place of Sm, and only the DFT relaxation tells the two apart. There Sm is trivalent, with its 4f electrons held in the core, so their levels are left out of the gap.", "check_against_measurements": "This method missed its check: for six elements, differences between mean shifts were 0.32 V off, where 0.25 was allowed and predicting no change gives 0.44. That supports a large change's direction, and not its size. The other quantities are unchecked. No measured shift was compared for Sm. Measured with Ti alone, in other stacks: about +0.25 V for 1 nm of its oxide (Maeng et al., Applied Physics Letters 96, 082905, 2010).", "limits": "There is no silicon channel, gate metal or fixed charge, and the layer was put at the interface by hand. The potentials have no explicit long-range electrostatics. PET-MAD's energies favour large dipoles more than r²SCAN's do, so it probably exaggerates differences between layers. The slab's free faces can set its gap. The melt's height is fixed by an assumed volume for each oxide, which the added thickness mostly repeats.", "note": "This is one small glass. Its step scatters from glass to glass by 0.6 to 1.2 V, depending on the layer, so only the mean of many is a prediction. A state's shares are as our DFT code divides it among the atoms, and another division would give other shares.", "caution": "Some of these results are doubtful; see the notes after them.", "zero_of_the_shifts": "The blank only adds HfO₂ to HfO₂, which should shift nothing, yet its vacuum step lies 0.26 ± 0.05 V from that of the stack with no layer, for an unknown cause. So the zero of these shifts is unsure by about that much, and those from the blank were mostly more negative than the measured ones. This layer's mean shift is negative from the blank and positive from the stack with no layer, so the calculation doesn't show which way it moves a threshold.", "threshold_shift_of_all_cells_V": {"mean": -0.202, "standard_error": 0.065, "cells": 126, "mean_from_the_stack_with_no_layer": 0.062}, "r2SCAN": {"vacuum_step_hafnia_less_silica_eV": -0.821, "slab_gap_eV": 2.237, "highest_filled_state_shares": {"O": 0.96, "Si": 0.0, "Hf": 0.04, "Ti": 0.0, "Sm": 0.0}, "lowest_empty_state_shares": {"O": 0.18, "Si": 0.01, "Hf": 0.0, "Ti": 0.8, "Sm": 0.0}, "threshold_shift_V": -0.738, "largest_force_left_eV_per_angstrom": 0.117, "dopants": {"Sm": {"effective_coordination_number": 5.44, "oxygen_bond_angstrom": 2.358, "share_of_its_oxygens_on_Si": 0.5, "share_of_its_oxygens_on_Hf": 0.55}, "Ti": {"effective_coordination_number": 4.5, "oxygen_bond_angstrom": 1.887, "share_of_its_oxygens_on_Si": 0.47, "share_of_its_oxygens_on_Hf": 0.47}}, "Si_O_Si_bridges": 40, "oxygens_on_one_Si": 16, "O_O_bonds": 0}, "structure_from_the_learned_potentials": {"cell_angstrom": [10.5, 10.5, 29.0], "elements": "O O Si O O O O Si Si O O Si O O O Si O O Si Si Si O O Si O O O Si O O Si Si O O O O O Si Si O O O Si Si O O Si O O Si O O O O O O O O O Si O Si Si O O O O Si Si O O Si O Hf O Hf O Hf Hf O O Hf Hf O O O O Hf O O O O O O O Hf O Hf O Hf O Hf O O Hf O O Hf O O O Hf O Hf O O O O O Hf O O O Hf O O O O Hf Hf O Hf Hf Hf O O O Hf O O O O O Hf O Ti O O O Sm O O O O O O Sm Ti Ti O O Sm O Sm Ti O", "tags": "0111010001010011100100100000110011000100101011101110101000011010111101111122111211212222112221121111121221112222222211111211121212211212222112221111111111111111111111", "positions_angstrom": [[2.293, 9.936, 7.213], [7.878, 0.738, 10.068], [4.908, 8.573, 10.997], [2.569, 5.105, 10.968], [10.026, 10.475, 7.418], [0.296, 5.922, 12.36], [7.614, 9.796, 6.11], [3.198, 8.731, 6.619], [0.568, 2.601, 8.686], [3.589, 1.018, 12.573], [9.346, 1.275, 5.322], [7.418, 9.249, 12.229], [1.461, 1.271, 8.694], [9.196, 4.045, 5.453], [5.555, 2.832, 12.228], [6.404, 6.157, 9.832], [6.449, 9.182, 10.884], [6.15, 9.936, 8.265], [1.002, 10.329, 8.113], [6.645, 3.985, 11.694], [3.392, 6.002, 7.495], [3.493, 7.612, 7.772], [10.162, 1.78, 19.813], [0.441, 7.893, 5.819], [5.853, 1.203, 6.304], [0.282, 7.858, 7.46], [1.754, 5.787, 7.562], [6.083, 5.442, 6.761], [7.805, 6.543, 10.482], [5.253, 0.752, 10.652], [0.398, 6.431, 8.271], [9.341, 2.633, 6.242], [6.111, 4.588, 10.313], [3.645, 2.825, 10.439], [2.081, 8.043, 5.547], [0.166, 2.857, 7.144], [4.703, 9.292, 6.137], [2.983, 4.125, 9.744], [6.062, 10.117, 6.649], [10.09, 9.16, 5.237], [9.296, 6.555, 14.928], [6.029, 2.026, 8.764], [2.194, 7.145, 15.457], [9.2, 10.286, 6.013], [1.042, 9.353, 9.43], [1.527, 3.751, 9.181], [2.105, 8.994, 10.575], [9.614, 5.577, 7.675], [2.151, 7.516, 11.163], [4.418, 1.856, 11.456], [9.805, 2.506, 9.716], [6.267, 6.156, 8.204], [4.468, 8.798, 12.569], [4.55, 5.86, 6.294], [1.563, 9.775, 11.922], [10.116, 6.56, 5.307], [7.469, 5.895, 5.987], [5.995, 3.833, 6.764], [8.076, 2.392, 7.222], [6.354, 0.582, 9.468], [7.044, 7.957, 13.14], [9.087, 5.544, 6.098], [8.858, 1.802, 10.806], [3.85, 4.76, 8.465], [0.79, 7.904, 15.885], [3.662, 9.274, 10.181], [5.148, 7.04, 10.495], [1.319, 6.138, 11.171], [6.465, 2.39, 7.247], [6.954, 5.046, 12.848], [0.379, 6.344, 9.838], [9.698, 8.054, 15.406], [5.027, 7.667, 18.572], [8.159, 5.652, 19.445], [4.731, 0.476, 21.753], [8.223, 1.738, 23.332], [2.746, 2.224, 16.009], [1.548, 0.644, 16.032], [1.213, 5.336, 19.462], [6.469, 2.889, 23.761], [4.189, 5.129, 18.098], [4.717, 0.514, 19.722], [9.969, 4.323, 22.23], [8.203, 2.749, 18.087], [4.73, 5.725, 21.748], [9.976, 0.447, 23.706], [1.219, 0.481, 21.749], [4.725, 6.985, 23.329], [9.97, 6.099, 18.064], [3.551, 10.328, 15.177], [9.978, 8.138, 23.759], [8.226, 8.454, 21.946], [4.728, 8.452, 21.941], [8.472, 0.125, 18.326], [1.519, 10.07, 17.819], [4.724, 1.738, 23.332], [6.469, 4.577, 20.078], [3.216, 8.487, 18.412], [4.411, 10.192, 17.85], [3.271, 4.193, 16.555], [6.047, 2.021, 19.728], [1.22, 1.738, 23.331], [4.692, 2.786, 17.495], [1.22, 3.205, 21.939], [1.222, 6.988, 23.326], [3.01, 9.677, 20.109], [4.654, 5.399, 15.573], [10.13, 8.248, 18.551], [6.479, 0.447, 23.704], [4.723, 3.199, 21.937], [2.972, 5.696, 23.691], [9.976, 9.575, 22.233], [8.218, 5.731, 21.749], [2.971, 4.318, 22.227], [8.22, 3.204, 21.941], [1.214, 5.729, 21.746], [8.385, 7.651, 19.334], [2.911, 7.788, 14.172], [6.414, 9.884, 20.011], [8.414, 1.445, 16.686], [3.096, 1.789, 19.6], [2.973, 8.136, 23.757], [2.904, 4.412, 20.147], [4.721, 3.661, 19.428], [9.904, 4.666, 20.107], [6.474, 5.696, 23.705], [10.392, 9.562, 20.028], [6.473, 8.137, 23.763], [4.784, 1.126, 16.314], [6.478, 9.571, 22.235], [8.231, 0.48, 21.75], [1.272, 0.688, 19.69], [8.18, 1.447, 19.737], [6.472, 4.322, 22.232], [5.455, 1.9, 14.619], [9.97, 2.889, 23.759], [2.973, 0.446, 23.7], [8.224, 6.985, 23.333], [2.972, 2.887, 23.757], [1.532, 7.336, 19.045], [10.384, 1.575, 16.31], [1.225, 8.455, 21.935], [9.969, 5.697, 23.701], [2.976, 9.571, 22.232], [9.756, 1.092, 11.986], [5.411, 6.359, 17.175], [5.967, 7.742, 16.043], [1.273, 0.035, 14.13], [7.945, 2.919, 11.636], [8.68, 6.503, 12.462], [1.521, 4.352, 17.692], [3.158, 7.427, 16.724], [9.039, 8.577, 16.805], [6.64, 0.388, 16.525], [9.021, 8.998, 11.869], [7.183, 0.176, 12.986], [6.864, 9.008, 17.927], [10.358, 10.068, 12.774], [6.894, 1.863, 13.639], [9.6, 9.23, 14.311], [1.848, 5.527, 15.416], [10.351, 5.025, 16.298], [8.108, 2.335, 14.83], [5.208, 7.144, 14.138], [3.064, 9.96, 13.459], [7.024, 5.787, 17.742]]}, "structure_after_r2SCAN": {"cell_angstrom": [10.5, 10.5, 29.0], "elements": "O O Si O O O O Si Si O O Si O O O Si O O Si Si Si O O Si O O O Si O O Si Si O O O O O Si Si O O O Si Si O O Si O O Si O O O O O O O O O Si O Si Si O O O O Si Si O O Si O Hf O Hf O Hf Hf O O Hf Hf O O O O Hf O O O O O O O Hf O Hf O Hf O Hf O O Hf O O Hf O O O Hf O Hf O O O O O Hf O O O Hf O O O O Hf Hf O Hf Hf Hf O O O Hf O O O O O Hf O Ti O O O Sm O O O O O O Sm Ti Ti O O Sm O Sm Ti O", "tags": "0111010001010011100100100000110011000100101011101110101000011010111101111122111211212222112221121111121221112222222211111211121212211212222112221111111111111111111111", "positions_angstrom": [[2.293, 9.936, 7.213], [7.902, 0.819, 10.066], [4.963, 8.684, 10.909], [2.64, 5.103, 10.948], [10.026, 10.475, 7.418], [0.471, 5.97, 12.387], [7.614, 9.796, 6.11], [3.198, 8.731, 6.619], [0.568, 2.601, 8.686], [3.587, 1.075, 12.553], [9.346, 1.275, 5.322], [7.513, 9.374, 12.08], [1.461, 1.271, 8.694], [9.196, 4.045, 5.453], [5.581, 2.889, 12.154], [6.436, 6.204, 9.815], [6.516, 9.291, 10.736], [6.15, 9.936, 8.265], [1.002, 10.329, 8.113], [6.645, 4.06, 11.661], [3.392, 6.002, 7.495], [3.493, 7.612, 7.772], [10.467, 1.997, 19.622], [0.441, 7.893, 5.819], [5.853, 1.203, 6.304], [0.282, 7.858, 7.46], [1.754, 5.787, 7.562], [6.083, 5.442, 6.761], [7.862, 6.561, 10.413], [5.265, 0.77, 10.664], [0.398, 6.431, 8.271], [9.341, 2.633, 6.242], [6.101, 4.65, 10.284], [3.647, 2.804, 10.401], [2.081, 8.043, 5.547], [0.166, 2.857, 7.144], [4.703, 9.292, 6.137], [2.996, 4.106, 9.726], [6.062, 10.117, 6.649], [10.09, 9.16, 5.237], [9.411, 6.559, 14.915], [6.029, 2.026, 8.764], [2.275, 7.24, 15.351], [9.2, 10.286, 6.013], [1.049, 9.346, 9.413], [1.534, 3.751, 9.175], [2.173, 9.015, 10.505], [9.614, 5.577, 7.675], [2.262, 7.525, 11.045], [4.434, 1.883, 11.448], [9.801, 2.583, 9.698], [6.267, 6.156, 8.204], [4.529, 8.925, 12.465], [4.55, 5.86, 6.294], [1.634, 9.784, 11.854], [10.116, 6.56, 5.307], [7.469, 5.895, 5.987], [5.995, 3.833, 6.764], [8.076, 2.392, 7.222], [6.373, 0.576, 9.486], [7.148, 8.086, 12.982], [9.087, 5.544, 6.098], [8.876, 1.88, 10.803], [3.85, 4.76, 8.465], [0.898, 7.984, 15.878], [3.707, 9.324, 10.06], [5.221, 7.125, 10.495], [1.418, 6.162, 11.141], [6.465, 2.39, 7.247], [6.917, 5.15, 12.8], [0.406, 6.333, 9.846], [9.831, 8.063, 15.332], [5.205, 7.737, 18.394], [8.388, 5.772, 19.256], [4.943, 0.625, 21.56], [8.435, 1.887, 23.139], [2.914, 2.392, 15.828], [1.641, 0.898, 15.866], [1.42, 5.463, 19.305], [6.681, 3.038, 23.568], [4.428, 5.227, 17.929], [4.977, 0.638, 19.55], [10.181, 4.473, 22.036], [8.506, 3.182, 17.9], [4.942, 5.875, 21.554], [10.188, 0.597, 23.513], [1.432, 0.63, 21.555], [4.937, 7.135, 23.136], [10.183, 6.174, 17.925], [3.585, 10.447, 15.114], [10.191, 8.288, 23.566], [8.438, 8.603, 21.753], [4.94, 8.602, 21.747], [8.562, 0.524, 18.225], [1.72, 10.331, 17.597], [4.936, 1.887, 23.139], [6.7, 4.684, 19.889], [3.455, 8.601, 18.225], [4.686, 10.273, 17.678], [3.46, 4.318, 16.406], [6.309, 2.142, 19.546], [1.433, 1.888, 23.138], [4.872, 2.871, 17.345], [1.432, 3.354, 21.746], [1.434, 7.138, 23.133], [3.217, 9.813, 19.901], [4.846, 5.445, 15.419], [10.382, 8.326, 18.37], [6.692, 0.597, 23.51], [4.935, 3.349, 21.744], [3.184, 5.845, 23.498], [10.188, 9.725, 22.039], [8.431, 5.881, 21.556], [3.184, 4.468, 22.034], [8.432, 3.354, 21.748], [1.426, 5.878, 21.553], [8.653, 7.763, 19.184], [2.876, 7.946, 14.025], [6.515, 9.883, 19.879], [8.539, 1.758, 16.575], [3.341, 1.926, 19.441], [3.185, 8.285, 23.564], [3.12, 4.563, 19.966], [4.922, 3.778, 19.269], [10.112, 4.763, 19.944], [6.686, 5.845, 23.512], [10.618, 9.708, 19.783], [6.685, 8.287, 23.569], [4.913, 1.231, 16.164], [6.691, 9.72, 22.042], [8.443, 0.63, 21.557], [1.538, 0.834, 19.5], [8.489, 1.869, 19.627], [6.684, 4.472, 22.038], [5.501, 2.044, 14.47], [10.183, 3.039, 23.566], [3.185, 0.596, 23.506], [8.437, 7.135, 23.14], [3.184, 3.037, 23.564], [1.768, 7.451, 18.862], [10.505, 1.966, 16.114], [1.437, 8.605, 21.742], [10.182, 5.846, 23.508], [3.188, 9.721, 22.039], [9.812, 1.189, 11.956], [5.629, 6.462, 16.987], [6.097, 7.832, 15.825], [1.286, 0.134, 14.049], [7.975, 3.023, 11.623], [8.814, 6.577, 12.418], [1.743, 4.431, 17.579], [3.328, 7.549, 16.534], [9.196, 8.75, 16.677], [6.829, 0.62, 16.302], [9.097, 9.144, 11.667], [7.28, 0.279, 12.874], [7.057, 9.151, 17.756], [10.439, 10.115, 12.659], [6.976, 1.964, 13.561], [9.73, 9.087, 14.087], [1.998, 5.62, 15.3], [10.436, 4.828, 16.216], [8.176, 2.586, 14.702], [5.306, 7.112, 13.89], [3.082, 9.976, 13.431], [7.258, 5.982, 17.548]]}, "notes_on_the_results": {"known_limit": "Where our DFT code holds a lanthanide's 4f shell in the core, it uses pslibrary's PAW files with an added f projector. That projector was set by agreement with VASP, so a repeat in VASP isn't wholly independent. "}, "run_times": ["melt and quench of 2 cells with the learned potential PET-MAD, 64 runs (166 atoms): 2,433 to 7,972 s each on 4 vCPUs (AMD EPYC, Intel Xeon).", "r²SCAN relaxation in our DFT code, 128 runs (166 atoms): 126 to 1,040 s each on 16 vCPUs (AMD EPYC, Intel Xeon).", "HSE06 single point in our DFT code, 4 runs (166 atoms): 474 to 921 s each on 16 vCPUs (AMD EPYC)."]}